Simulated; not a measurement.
{"formula": "NaAg(CN)2", "space_group": "C2/c", "property": "effective masses", "method": {"name": "r²SCAN without spin–orbit coupling or phonons, as the bare bands' conductivity masses, averaged over each edge's carriers at 300 K", "program": "The DFT code and BoltzTraP2 26.3.1", "known_error": "In our tests against HSE06 with spin–orbit coupling, r²SCAN's mean masses were 8% off for the electrons of 12 semiconductors and 13% off for the holes of nine, which were mostly too light."}, "notes": ["A carrier's mass is the harmonic mean over directions.", "The distance to the next band is the least at one k-point, among the states within 0.1 eV of the edge.", "Values are capped at 50 mₑ. A heavier mass is only rough, and the interpolation's noise can make it far too light.", "Coordinates of k are in the reciprocal axes of the conventional cell.", "The remaining notes are on the crystal's structure and ground state.", "The gap in r²SCAN is typically 20 to 30% too narrow, by our tests."], "caution": "The crystal's structure or ground state is in some doubt; see the notes after the results.", "structure": {"cell": {"a": 6.307, "b": 3.614, "c": 18.073, "beta": 86.91}, "sites": [["Na", "4e", 0, 0.642, 0.25], ["Ag", "4c", 0.25, 0.25, 0], ["C", "8f", 0.2031, 0.1758, 0.1113], ["N", "8f", 0.1781, 0.1378, 0.175]], "relaxed_in": "r²SCAN", "starting_structure": "a measured one from the Crystallography Open Database"}, "values": {"electron_mass_mₑ": 0.66, "electron_masses_by_direction_mₑ": {"along b": 0.48, "along a": 0.48, "normal to the ab plane": 2.6}, "electron_density_of_states_mass_mₑ": 1.6, "effective_density_of_conduction_states_at_300_K_per_cm3": 5.1e+19, "conduction_bottom_at": "zone-boundary point k = (0.5, 0.5, 0.5)", "distance_to_the_next_conduction_band_eV": 0.0, "hole_mass_mₑ": 2.0, "hole_masses_by_direction_mₑ": {"along b": 1.3, "along a": 1.5, "normal to the ab plane": "over 50"}, "hole_density_of_states_mass_mₑ": 5.4, "effective_density_of_valence_states_at_300_K_per_cm3": 3.1e+20, "valence_top_at": "near k = (0, 0.66, 0)", "distance_to_the_next_valence_band_eV": 0.0}, "ground_state": {"method": "r²SCAN", "program": "dft", "energy_above_hull_meV_per_atom": 230, "magnetic_order": "none"}, "notes_on_the_results": {"notes": ["Holes, whose edge lies at a point near k = (0, 0.66, 0): 1.26 mₑ along b, 1.48 along a and 470 normal to the ab plane, with a harmonic mean of 2.03. Their density-of-states mass, with all bands and valleys, is 5.39 mₑ. At the edge's own wavevector, the next band lies 0.01 eV lower. Among the states within 0.1 eV of the edge, that vertical distance falls to zero.", "The remaining notes are on the crystal's structure and ground state.", "The crystal's relaxation moved far from the starting structure."]}, "run_times": {"this_property": ["r²SCAN single point with band energies, 5 runs (12 atoms, 60 k-points): from 8 s (bands at 82 k-points) to 15 s (bands at 320 k-points) on 16 vCPUs (AMD EPYC), summing to 60 s.", "r²SCAN single point with band energies (12 atoms, 60 k-points, bands at 1 k-point): 8 s on 4 vCPUs (AMD EPYC).", "BoltzTraP2, band interpolation and Boltzmann transport (12 atoms, 4 bands, 575 irreducible k-points): 7 s on 4 vCPUs (AMD EPYC).", "Together these used 17 vCPU-minutes."]}}